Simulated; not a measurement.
{"formula": "CsFeO2", "space_group": "Pbca", "property": "magnetic ground state among collinear orders", "method": {"name": "r²SCAN+U (U = 2.5 eV on Fe)", "program": "dft", "known_error": "On oxides and halides with a U in our tests, it told rightly whether a magnet has a net moment or is an antiferromagnet in 158 of 184, missed measured ordered moments by 0.3 μB on average, and gave an order to 10 of 11 that really have none. Its competing phases and elements may have used any of our builds. Put on one zero, their energies agreed within 0.13 meV per atom in nine of ten, but about one magnetic run in fifty ended in another state."}, "notes": ["The moments are spins alone, and a site's is that within a sphere whose radius is about 0.4 of its atom's shortest bond.", "A label such as Fe1 counts that element's sites, in the structure's order.", "In our tests on oxides, the gap in r²SCAN with a U missed measured ones by 0.5 eV on average, and was about as often too wide as too narrow."], "caution": "Some of these results are doubtful; see the notes after them.", "values": {"magnetic_order": "antiferromagnetic", "kind_of_order_is_decided_in_this_method": true, "net_moment_μB_per_formula_unit": 0.0, "site_moments_μB": {"Fe1": [3.67, -3.67], "Fe2": [3.67, -3.67]}, "list_of_orders": [{"order": "the ground state's order (spins opposed in all of the Fe1–Fe2 pairs at 3.63 Å, all of the Fe2–Fe2 pairs at 3.64 Å, all of the Fe1–Fe1 pairs at 3.65 Å and none of the Fe2–Fe2 pairs at 5.96 Å)", "energy_meV_per_magnetic_atom": -325}, {"order": "spins opposed in all of the Fe1–Fe2 pairs at 3.63 Å, half of the Fe2–Fe2 pairs at 3.64 Å, all of the Fe1–Fe1 pairs at 3.65 Å and none of the Fe2–Fe2 pairs at 5.96 Å", "energy_meV_per_magnetic_atom": -287}, {"order": "spins opposed in none of the Fe1–Fe2 pairs at 3.63 Å, all of the Fe2–Fe2 pairs at 3.64 Å, all of the Fe1–Fe1 pairs at 3.65 Å and all of the Fe2–Fe2 pairs at 5.96 Å", "energy_meV_per_magnetic_atom": -251}, {"order": "parallel spins", "energy_meV_per_magnetic_atom": 0}]}, "structure": {"cell": {"a": 5.916, "b": 11.891, "c": 16.835}, "sites": [["Cs", "8c", 0.1994, 0.2435, 0.1873], ["Cs", "8c", 0.2501, 0.0065, 0.5632], ["Fe", "8c", 0.216, 0.243, 0.4377], ["Fe", "8c", 0.2488, 0.0041, 0.8123], ["O", "8c", 0.0389, 0.512, 0.2302], ["O", "8c", 0.0712, 0.7269, 0.0172], ["O", "8c", 0.2026, 0.6071, 0.3892], ["O", "8c", 0.2134, 0.1448, 0.8601]], "relaxed_in": "r²SCAN+U (U = 2.5 eV on Fe)", "starting_structure": "a calculated one from the Materials Project"}, "ground_state": {"method": "r²SCAN+U", "program": "dft", "energy_above_hull_meV_per_atom": 0}, "notes_on_the_results": {"notes": ["By their coarse meshes of k-points, the list's energies can be several meV off.", "Spins are opposed in all of the Fe1–Fe2 pairs at 3.62 Å and in all of the Fe2–Fe2 pairs at 3.63 Å. The spins form alternating (001) layers, 2.1 Å apart. The pairs that O bridges at over 140° are Fe–O–Fe at 3.63 Å (151 to 152°) and 3.68 Å (160°), all opposed.", "This is the lowest state found from 85 collinear starts. The list's distances and energies, per Fe, are from rougher runs with fewer k-points, on the structure relaxed from parallel spins. With the two compared states relaxed and with the full k-points, this state lies 344 meV per Fe below parallel spins. The list leaves out further states, from −249 up."]}}